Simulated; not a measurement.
{"material": "amorphous Al₀.₅Ca₀.₅O₀.₉₁N₀.₂₃ on Si₃Ge", "family": "amorphous insulators on silicon, germanium and other cubic channels", "design": {"channel": "Si3Ge", "host": "Ca", "guest": "Al", "share": 0.5, "nitrogen": 0.2}, "what": "one periodic stack of amorphous Al₀.₅Ca₀.₅O₀.₉₁N₀.₂₃ and Si₃Ge(001), with two interfaces", "formula": "Al32Ca32Ge24N18O69Si64", "method": "A stack is periodic, with two abrupt interfaces on Si₃Ge(001), and has no native oxide, interlayer, hydrogen or fixed charge. The insulator has just enough extra anions to take the electrons of the faces' cut bonds. The channel is an unstrained, ordered cell of eight atoms, and not a random alloy. The insulator was melted and quenched between the faces by the learned potential PET-MAD, with every mass set to 25 u, under restraints that keep the channel whole, its back bonds free of anions, the anions apart and the film unpolarised. Then r²SCAN relaxed it for up to about eight steps at one k-point, with the channel's inner planes held, and lined up the two sides by the potentials at their atoms. The insulator's edges are medians over 6 cells of the glass alone, which PET-MAD quenched and r²SCAN relaxed. They are from PBE0 with 1/ε∞ of exact exchange, in one snapshot of PET-MAD's zero-point and 300 K vibrations. The channel's edges are HSE06's at r²SCAN's lattice, with the valence edge raised as spin–orbit coupling raises r²SCAN's. The code is our DFT code, but for the channel's lattice and spin–orbit shift and the glass's ε∞, which are VASP's.", "check_against_measurements": {"summary": "This method failed its check, against internal photoemission from one group on 12 channels and photoemission from seven groups on silicon. Between channels, a change in the insulator's conduction edge over the channel's valence edge was 0.68 eV off (root mean square), where 0.5 was allowed and predicting no change gives 0.70. A change of insulator was 0.69 eV off for electrons, against 0.64, and 0.87 for holes, against 0.92. Without silica, both were about twice as far off as predicting no change. Against internal photoemission, the conduction edges of insulators other than silica lay 0.5 eV too low on silicon, on average, and 0.5 eV too high on germanium. Barriers for holes were 0.7 eV too high on average, and Al₂O₃'s and HfO₂'s on silicon 0.9 to 2.3 eV too high. Nine of the alloy channels weren't compared, SiGe among them. The channel's gap, which the barrier for electrons subtracts, is unchecked, as are the density, the permittivity and the bonds.", "properties": {}}, "caveats": ["The potential feels no long-range field, and it sets where the ions near the interface end up, and so the interface's dipole. Melting eight pairs again in r²SCAN moved their mean barriers by up to 0.7 eV, and the standard errors leave that out.", "A stack has a gap if r²SCAN gives it over 0.3 eV at its one k-point. The others are averaged in, and the mean is unsound if they are the majority.", "By our own rule, a cell is partly crystallised if its cations' strongest Bragg peak is over half a perfect crystal's. Glassy ones have 0.15 to 0.4 of it, and some lie between.", "The hybrid's gaps of these glasses can miss those of real films by about 2 eV either way. Silica's is 9.9 eV against a measured 8.9 (Afanas'ev and Stesmans, 2000)."], "against_photoemission": "This very pair wasn't compared. In the check's Al₂O₃ on Si, the insulator's conduction edge over the channel's valence edge is 1.37 eV below the median of 4 series of measurements (whose values span 0.6 eV), and the barrier for holes is 1.87 eV above the median of 6 series of measurements (whose values span 1.0 eV). In the check's Al₂Hf₂O₇ on Si, the insulator's conduction edge over the channel's valence edge is 0.76 eV below one group's measured value, and the barrier for holes is 1.77 eV above one group's measured value. In the check's AlLaO₃ on Si, the insulator's conduction edge over the channel's valence edge is within 0.1 eV of one group's measured value, and the barrier for holes is 0.36 eV above what follows from that group's gap of the insulator. Nitrogen moves the valence edge, and this design may miss by another amount.", "this_stack": {"electron_barrier_ev": 1.223, "hole_barrier_ev": 2.18, "r2scan_gap_at_one_k_point_ev": 0.066}, "mean_of_all_stacks": {"electron_barrier_ev": 1.455, "hole_barrier_ev": 1.947, "percent_with_a_gap": 70.0}, "partly_crystallised": false, "strongest_bragg_peak_of_the_cations": 0.15, "mean_atom_of_the_channel_faces": {"bonds_to_insulator_anions": 1.938, "bonds_to_insulator_cations": 0.0, "bonds_along_the_face": 0.0, "share_with_under_four_bonds": 0.062}, "largest_force_left_ev_angstrom": 0.164, "quench_ps": 13.8, "structure_from_learned_potential": {"lattice_angstrom": [[10.99, 0.0, 0.0], [0.0, 10.99, 0.0], [0.0, 0.0, 33.457]], "sites_fractional": [["Si", 0.0319, 0.0192, 0.4122], ["Si", 0.226, 0.2425, 0.4044], ["Si", 0.03, 0.5561, 0.4156], ["Si", 0.2369, 0.7594, 0.4151], ["Si", 0.534, 0.0321, 0.4205], ["Si", 0.7423, 0.2447, 0.4095], ["Si", 0.5214, 0.5307, 0.4108], ["Si", 0.7367, 0.721, 0.4196], ["Ge", 0.1169, 0.3934, 0.3695], ["Si", 0.3859, 0.1296, 0.3738], ["Ge", 0.1313, 0.882, 0.3689], ["Si", 0.3786, 0.6427, 0.3727], ["Ge", 0.6267, 0.3837, 0.3701], ["Si", 0.8806, 0.1257, 0.372], ["Ge", 0.6321, 0.8778, 0.378], ["Si", 0.8768, 0.6348, 0.3724], ["Si", 0.9993, 0.2541, 0.3291], ["Ge", 0.2607, 0.008, 0.3288], ["Si", 0.0005, 0.7542, 0.3295], ["Ge", 0.2577, 0.5097, 0.3294], ["Si", 0.5015, 0.2536, 0.3296], ["Ge", 0.7526, 0.9994, 0.3308], ["Si", 0.5049, 0.759, 0.331], ["Ge", 0.7583, 0.5054, 0.3288], ["Si", 0.1236, 0.1264, 0.2874], ["Si", 0.3764, 0.3736, 0.2874], ["Si", 0.1236, 0.6264, 0.2874], ["Si", 0.3764, 0.8736, 0.2874], ["Si", 0.6236, 0.1264, 0.2874], ["Si", 0.8764, 0.3736, 0.2874], ["Si", 0.6236, 0.6264, 0.2874], ["Si", 0.8764, 0.8736, 0.2874], ["Si", 0.9986, 0.0014, 0.2473], ["Si", 0.2514, 0.2486, 0.2473], ["Si", 0.9986, 0.5014, 0.2473], ["Si", 0.2514, 0.7486, 0.2473], ["Si", 0.4986, 0.0014, 0.2473], ["Si", 0.7514, 0.2486, 0.2473], ["Si", 0.4986, 0.5014, 0.2473], ["Si", 0.7514, 0.7486, 0.2473], ["Ge", 0.1236, 0.3736, 0.2062], ["Si", 0.3764, 0.1264, 0.2062], ["Ge", 0.1236, 0.8736, 0.2062], ["Si", 0.3764, 0.6264, 0.2062], ["Ge", 0.6236, 0.3736, 0.2062], ["Si", 0.8764, 0.1264, 0.2062], ["Ge", 0.6236, 0.8736, 0.2062], ["Si", 0.8764, 0.6264, 0.2062], ["Si", 0.9986, 0.2486, 0.1642], ["Ge", 0.2514, 0.0014, 0.1642], ["Si", 0.9986, 0.7486, 0.1642], ["Ge", 0.2514, 0.5014, 0.1642], ["Si", 0.4986, 0.2486, 0.1642], ["Ge", 0.7514, 0.0014, 0.1642], ["Si", 0.4986, 0.7486, 0.1642], ["Ge", 0.7514, 0.5014, 0.1642], ["Si", 0.1236, 0.1264, 0.1232], ["Si", 0.3764, 0.3736, 0.1232], ["Si", 0.1236, 0.6264, 0.1232], ["Si", 0.3764, 0.8736, 0.1232], ["Si", 0.6236, 0.1264, 0.1232], ["Si", 0.8764, 0.3736, 0.1232], ["Si", 0.6236, 0.6264, 0.1232], ["Si", 0.8764, 0.8736, 0.1232], ["Si", 0.9996, 0.9989, 0.0835], ["Si", 0.2508, 0.2488, 0.0838], ["Si", 0.0022, 0.4986, 0.0824], ["Si", 0.2491, 0.7501, 0.0819], ["Si", 0.504, 0.9974, 0.0824], ["Si", 0.7555, 0.2427, 0.0812], ["Si", 0.4992, 0.4999, 0.0816], ["Si", 0.7535, 0.7493, 0.0832], ["Ge", 0.1163, 0.3609, 0.0413], ["Si", 0.3739, 0.1218, 0.0442], ["Ge", 0.1143, 0.8676, 0.0418], ["Si", 0.3745, 0.6294, 0.0403], ["Ge", 0.6248, 0.3657, 0.0409], ["Si", 0.8751, 0.1096, 0.04], ["Ge", 0.6376, 0.8797, 0.0406], ["Si", 0.8865, 0.6323, 0.0431], ["Si", 0.0174, 0.2094, 0.9987], ["Ge", 0.2308, 0.0136, 0.0015], ["Si", 0.988, 0.7539, 0.9936], ["Ge", 0.2545, 0.4852, 0.9991], ["Si", 0.4704, 0.2624, 0.0028], ["Ge", 0.7793, 0.9724, 0.9879], ["Si", 0.5262, 0.7337, 0.0032], ["Ge", 0.7472, 0.5164, 0.0036], ["N", 0.6755, 0.5397, 0.6732], ["Ca", 0.6314, 0.2042, 0.4937], ["O", 0.5009, 0.2092, 0.9597], ["O", 0.1602, 0.896, 0.8689], ["Ca", 0.3195, 0.5951, 0.5731], ["Ca", 0.3049, 0.041, 0.853], ["Ca", 0.525, 0.0901, 0.7657], ["O", 0.3789, 0.7302, 0.7375], ["O", 0.7401, 0.232, 0.5589], ["Al", 0.3161, 0.5966, 0.7647], ["O", 0.2449, 0.3123, 0.4469], ["O", 0.23, 0.4838, 0.9439], ["O", 0.8784, 0.7844, 0.5643], ["Ca", 0.6845, 0.6631, 0.9245], ["O", 0.994, 0.2533, 0.8797], ["O", 0.5492, 0.7747, 0.6608], ["Al", 0.3961, 0.322, 0.7319], ["O", 0.3606, 0.2366, 0.7762], ["Ca", 0.575, 0.656, 0.7285], ["O", 0.9453, 0.5611, 0.7064], ["Ca", 0.7843, 0.516, 0.4787], ["N", 0.4984, 0.4196, 0.8342], ["O", 0.8648, 0.7112, 0.8044], ["Ca", 0.8487, 0.3613, 0.9137], ["N", 0.8929, 0.8584, 0.972], ["Ca", 0.087, 0.9088, 0.9323], ["O", 0.1697, 0.6251, 0.6691], ["Ca", 0.9062, 0.0872, 0.8483], ["Al", 0.225, 0.8337, 0.5482], ["Al", 0.6274, 0.43, 0.8705], ["Ca", 0.0223, 0.5753, 0.8139], ["O", 0.8173, 0.7366, 0.4604], ["Al", 0.0884, 0.0394, 0.5024], ["O", 0.6297, 0.4146, 0.5057], ["O", 0.6359, 0.6564, 0.5907], ["Al", 0.1531, 0.9111, 0.725], ["Al", 0.0924, 0.2689, 0.8382], ["O", 0.6534, 0.9989, 0.6991], ["O", 0.2831, 0.9339, 0.9573], ["O", 0.0947, 0.9171, 0.5356], ["N", 0.506, 0.2155, 0.7042], ["O", 0.6274, 0.6291, 0.9935], ["O", 0.2334, 0.9141, 0.6795], ["O", 0.2683, 0.9528, 0.7614], ["O", 0.0724, 0.7782, 0.7345], ["Al", 0.1658, 0.9339, 0.6307], ["O", 0.7537, 0.5315, 0.8598], ["O", 0.3021, 0.8339, 0.4536], ["O", 0.7038, 0.4003, 0.7711], ["Ca", 0.2173, 0.5441, 0.4834], ["O", 0.6444, 0.7623, 0.859], ["Ca", 0.1767, 0.1421, 0.7624], ["O", 0.9656, 0.1426, 0.5095], ["Ca", 0.4849, 0.7458, 0.4787], ["N", 0.2972, 0.7047, 0.8118], ["O", 0.1268, 0.5065, 0.5939], ["O", 0.2535, 0.3098, 0.5989], ["Ca", 0.4276, 0.3731, 0.9203], ["O", 0.8506, 0.0571, 0.5869], ["Al", 0.9032, 0.1816, 0.5556], ["Ca", 0.2607, 0.4429, 0.6527], ["O", 0.9658, 0.2973, 0.9644], ["Ca", 0.4617, 0.6347, 0.8544], ["Al", 0.3619, 0.8304, 0.7804], ["Al", 0.6542, 0.1787, 0.8454], ["N", 0.4591, 0.942, 0.8897], ["O", 0.0122, 0.8911, 0.6295], ["Al", 0.819, 0.6228, 0.6793], ["N", 0.1298, 0.6622, 0.4336], ["Al", 0.7305, 0.6602, 0.8274], ["Ca", 0.6598, 0.4276, 0.5687], ["O", 0.6367, 0.1463, 0.4259], ["O", 0.6103, 0.623, 0.7937], ["Ca", 0.0509, 0.3787, 0.7241], ["Al", 0.5716, 0.9081, 0.8512], ["Al", 0.1194, 0.2173, 0.6187], ["N", 0.1244, 0.1181, 0.976], ["Ca", 0.9365, 0.4272, 0.6204], ["Ca", 0.9168, 0.1336, 0.6851], ["O", 0.4274, 0.2892, 0.5121], ["O", 0.1758, 0.688, 0.5332], ["Al", 0.2807, 0.2531, 0.4938], ["Al", 0.3505, 0.9692, 0.4861], ["Ca", 0.3217, 0.1187, 0.6759], ["Al", 0.8373, 0.311, 0.781], ["N", 0.551, 0.0816, 0.6143], ["O", 0.0778, 0.1246, 0.816], ["Al", 0.4782, 0.4367, 0.4948], ["Ca", 0.0049, 0.2898, 0.4622], ["N", 0.2103, 0.0837, 0.6197], ["Al", 0.3861, 0.8495, 0.9268], ["Al", 0.5976, 0.1244, 0.6688], ["Ca", 0.3387, 0.7406, 0.669], ["Al", 0.138, 0.3723, 0.5659], ["O", 0.377, 0.374, 0.9904], ["O", 0.0411, 0.0241, 0.7263], ["O", 0.547, 0.525, 0.906], ["N", 0.0916, 0.703, 0.9618], ["N", 0.6691, 0.277, 0.8886], ["Al", 0.8816, 0.9043, 0.6], ["Ca", 0.6881, 0.3538, 0.7043], ["Al", 0.7982, 0.6577, 0.5834], ["O", 0.4416, 0.459, 0.4447], ["Ca", 0.602, 0.0795, 0.9229], ["O", 0.8777, 0.6339, 0.6298], ["Ca", 0.3595, 0.1429, 0.5742], ["O", 0.1632, 0.5495, 0.7515], ["Ca", 0.0641, 0.6929, 0.6066], ["O", 0.305, 0.7184, 0.9044], ["O", 0.691, 0.0211, 0.8583], ["Al", 0.2129, 0.7492, 0.8579], ["N", 0.2474, 0.0939, 0.5018], ["O", 0.4905, 0.9066, 0.8018], ["N", 0.2554, 0.2752, 0.8593], ["O", 0.7446, 0.8833, 0.6267], ["O", 0.0461, 0.2868, 0.661], ["N", 0.6214, 0.6251, 0.4357], ["O", 0.7369, 0.2034, 0.6506], ["O", 0.7962, 0.2997, 0.4514], ["O", 0.2539, 0.2998, 0.7065], ["Ca", 0.5555, 0.8744, 0.5946], ["Al", 0.1743, 0.6253, 0.9237], ["Ca", 0.141, 0.2802, 0.925], ["O", 0.9849, 0.4926, 0.4581], ["O", 0.1157, 0.1446, 0.4193], ["O", 0.7715, 0.7634, 0.7042], ["O", 0.8271, 0.5236, 0.557], ["Ca", 0.8913, 0.838, 0.7538], ["N", 0.5036, 0.9952, 0.4682], ["Al", 0.6832, 0.8624, 0.6739], ["O", 0.5002, 0.1591, 0.8307], ["O", 0.1816, 0.3653, 0.5165], ["Al", 0.7083, 0.1358, 0.6018], ["O", 0.8757, 0.2729, 0.7312], ["O", 0.4216, 0.5729, 0.6318], ["Al", 0.3952, 0.2889, 0.8265], ["O", 0.027, 0.9637, 0.4577], ["O", 0.4135, 0.5671, 0.516], ["Al", 0.5748, 0.6193, 0.639], ["O", 0.2449, 0.8145, 0.602], ["O", 0.3738, 0.8768, 0.5319], ["O", 0.4953, 0.7818, 0.9587], ["Ca", 0.9929, 0.7753, 0.4947], ["Al", 0.0879, 0.6355, 0.7132], ["O", 0.1136, 0.6268, 0.8735], ["N", 0.0119, 0.2746, 0.5805], ["O", 0.7739, 0.1902, 0.8088], ["N", 0.4374, 0.4799, 0.7485], ["O", 0.7942, 0.5113, 0.9541], ["Al", 0.5641, 0.4669, 0.7871], ["O", 0.9902, 0.364, 0.801]]}, "structure_after_r2scan": {"lattice_angstrom": [[10.99, 0.0, 0.0], [0.0, 10.99, 0.0], [0.0, 0.0, 33.457]], "sites_fractional": [["Si", 0.0274, 0.0189, 0.4091], ["Si", 0.2252, 0.2376, 0.4029], ["Si", 0.0248, 0.5468, 0.4123], ["Si", 0.234, 0.7543, 0.4121], ["Si", 0.5274, 0.0316, 0.4198], ["Si", 0.7389, 0.2404, 0.4089], ["Si", 0.5093, 0.534, 0.4109], ["Si", 0.7318, 0.7157, 0.4187], ["Ge", 0.117, 0.3886, 0.3681], ["Si", 0.3832, 0.1261, 0.3724], ["Ge", 0.1271, 0.8799, 0.3672], ["Si", 0.3756, 0.6427, 0.3702], ["Ge", 0.6174, 0.3806, 0.3718], ["Si", 0.8759, 0.1245, 0.3704], ["Ge", 0.6282, 0.8768, 0.3785], ["Si", 0.8708, 0.6307, 0.371], ["Si", 0.9973, 0.2513, 0.3284], ["Ge", 0.2584, 0.006, 0.3278], ["Si", 0.9971, 0.7505, 0.3286], ["Ge", 0.2563, 0.5082, 0.3283], ["Si", 0.499, 0.2513, 0.3291], ["Ge", 0.7493, 0.997, 0.3301], ["Si", 0.5051, 0.7586, 0.3301], ["Ge", 0.7516, 0.5004, 0.3289], ["Si", 0.1236, 0.1264, 0.2874], ["Si", 0.3764, 0.3736, 0.2874], ["Si", 0.1236, 0.6264, 0.2874], ["Si", 0.3764, 0.8736, 0.2874], ["Si", 0.6236, 0.1264, 0.2874], ["Si", 0.8764, 0.3736, 0.2874], ["Si", 0.6236, 0.6264, 0.2874], ["Si", 0.8764, 0.8736, 0.2874], ["Si", 0.9986, 0.0014, 0.2473], ["Si", 0.2514, 0.2486, 0.2473], ["Si", 0.9986, 0.5014, 0.2473], ["Si", 0.2514, 0.7486, 0.2473], ["Si", 0.4986, 0.0014, 0.2473], ["Si", 0.7514, 0.2486, 0.2473], ["Si", 0.4986, 0.5014, 0.2473], ["Si", 0.7514, 0.7486, 0.2473], ["Ge", 0.1236, 0.3736, 0.2062], ["Si", 0.3764, 0.1264, 0.2062], ["Ge", 0.1236, 0.8736, 0.2062], ["Si", 0.3764, 0.6264, 0.2062], ["Ge", 0.6236, 0.3736, 0.2062], ["Si", 0.8764, 0.1264, 0.2062], ["Ge", 0.6236, 0.8736, 0.2062], ["Si", 0.8764, 0.6264, 0.2062], ["Si", 0.9986, 0.2486, 0.1642], ["Ge", 0.2514, 0.0014, 0.1642], ["Si", 0.9986, 0.7486, 0.1642], ["Ge", 0.2514, 0.5014, 0.1642], ["Si", 0.4986, 0.2486, 0.1642], ["Ge", 0.7514, 0.0014, 0.1642], ["Si", 0.4986, 0.7486, 0.1642], ["Ge", 0.7514, 0.5014, 0.1642], ["Si", 0.1236, 0.1264, 0.1232], ["Si", 0.3764, 0.3736, 0.1232], ["Si", 0.1236, 0.6264, 0.1232], ["Si", 0.3764, 0.8736, 0.1232], ["Si", 0.6236, 0.1264, 0.1232], ["Si", 0.8764, 0.3736, 0.1232], ["Si", 0.6236, 0.6264, 0.1232], ["Si", 0.8764, 0.8736, 0.1232], ["Si", 0.9994, 0.9969, 0.0832], ["Si", 0.2497, 0.2475, 0.0839], ["Si", 0.003, 0.4966, 0.0824], ["Si", 0.2505, 0.7462, 0.0817], ["Si", 0.5037, 0.9956, 0.0828], ["Si", 0.7549, 0.2442, 0.082], ["Si", 0.4998, 0.4983, 0.0818], ["Si", 0.7528, 0.7482, 0.083], ["Ge", 0.1157, 0.3582, 0.0406], ["Si", 0.3703, 0.1167, 0.0453], ["Ge", 0.1183, 0.8696, 0.0412], ["Si", 0.3735, 0.6233, 0.0395], ["Ge", 0.6249, 0.3644, 0.041], ["Si", 0.8784, 0.1175, 0.041], ["Ge", 0.6327, 0.8761, 0.0402], ["Si", 0.8842, 0.6271, 0.0429], ["Si", 0.0178, 0.2102, 0.9975], ["Ge", 0.2296, 0.0163, 0.9993], ["Si", 0.9859, 0.7483, 0.995], ["Ge", 0.2597, 0.4711, 0.9991], ["Si", 0.4736, 0.2519, 0.0055], ["Ge", 0.7828, 0.9757, 0.9928], ["Si", 0.5236, 0.7275, 0.003], ["Ge", 0.7453, 0.5123, 0.0029], ["N", 0.6484, 0.5252, 0.6721], ["Ca", 0.6172, 0.1863, 0.4941], ["O", 0.5081, 0.1862, 0.9642], ["O", 0.1437, 0.8791, 0.8685], ["Ca", 0.2977, 0.5739, 0.5713], ["Ca", 0.2914, 0.02, 0.8546], ["Ca", 0.4898, 0.0685, 0.7591], ["O", 0.3516, 0.7164, 0.7362], ["O", 0.7219, 0.226, 0.558], ["Al", 0.2908, 0.5839, 0.7643], ["O", 0.256, 0.3033, 0.4451], ["O", 0.2203, 0.4695, 0.9447], ["O", 0.8566, 0.7717, 0.5668], ["Ca", 0.6571, 0.6341, 0.9227], ["O", 0.9604, 0.2361, 0.8782], ["O", 0.5192, 0.7597, 0.6572], ["Al", 0.3703, 0.3177, 0.7276], ["O", 0.3467, 0.2243, 0.7703], ["Ca", 0.5464, 0.6393, 0.7274], ["O", 0.913, 0.5784, 0.7118], ["Ca", 0.7789, 0.5056, 0.4771], ["N", 0.4714, 0.3972, 0.8317], ["O", 0.8483, 0.6737, 0.8087], ["Ca", 0.8157, 0.3319, 0.9161], ["N", 0.9073, 0.8742, 0.9792], ["Ca", 0.0796, 0.9051, 0.9332], ["O", 0.1389, 0.6124, 0.6689], ["Ca", 0.8667, 0.0616, 0.8487], ["Al", 0.2143, 0.8153, 0.5443], ["Al", 0.5997, 0.4019, 0.8682], ["Ca", 0.0052, 0.5452, 0.8179], ["O", 0.8164, 0.7252, 0.4586], ["Al", 0.0739, 0.0242, 0.5005], ["O", 0.6218, 0.3941, 0.4972], ["O", 0.614, 0.6454, 0.59], ["Al", 0.1444, 0.9106, 0.722], ["Al", 0.0463, 0.243, 0.8341], ["O", 0.5956, 0.9847, 0.6963], ["O", 0.2763, 0.9291, 0.9556], ["O", 0.0835, 0.8943, 0.5301], ["N", 0.4691, 0.2108, 0.6969], ["O", 0.6281, 0.6273, 0.992], ["O", 0.2192, 0.897, 0.6756], ["O", 0.2576, 0.9414, 0.7606], ["O", 0.0502, 0.7864, 0.7313], ["Al", 0.1469, 0.922, 0.6279], ["O", 0.7264, 0.4995, 0.8591], ["O", 0.2986, 0.8247, 0.4512], ["O", 0.6727, 0.3753, 0.7673], ["Ca", 0.2096, 0.5222, 0.4761], ["O", 0.6227, 0.7355, 0.8585], ["Ca", 0.1639, 0.1307, 0.7697], ["O", 0.9472, 0.1232, 0.507], ["Ca", 0.4635, 0.7152, 0.4815], ["N", 0.2781, 0.6891, 0.8116], ["O", 0.0983, 0.5007, 0.5878], ["O", 0.2299, 0.3041, 0.5947], ["Ca", 0.4271, 0.3336, 0.9225], ["O", 0.827, 0.0437, 0.5841], ["Al", 0.8811, 0.1661, 0.5525], ["Ca", 0.2283, 0.4319, 0.6501], ["O", 0.9561, 0.2901, 0.9625], ["Ca", 0.4359, 0.6082, 0.8548], ["Al", 0.3431, 0.8135, 0.7799], ["Al", 0.6194, 0.1536, 0.8431], ["N", 0.4428, 0.9205, 0.8881], ["O", 0.991, 0.8834, 0.6291], ["Al", 0.7887, 0.6117, 0.6786], ["N", 0.1263, 0.654, 0.4284], ["Al", 0.7078, 0.6296, 0.8282], ["Ca", 0.6199, 0.4324, 0.5615], ["O", 0.6344, 0.1417, 0.4253], ["O", 0.593, 0.6007, 0.792], ["Ca", 0.0254, 0.3712, 0.7231], ["Al", 0.5512, 0.8819, 0.8492], ["Al", 0.0964, 0.2093, 0.6136], ["N", 0.1243, 0.1207, 0.9735], ["Ca", 0.9018, 0.4107, 0.6119], ["Ca", 0.9073, 0.1267, 0.6822], ["O", 0.4159, 0.2789, 0.5107], ["O", 0.1875, 0.6708, 0.5234], ["Al", 0.271, 0.2383, 0.4927], ["Al", 0.3422, 0.9595, 0.4846], ["Ca", 0.261, 0.1177, 0.6797], ["Al", 0.807, 0.2881, 0.7784], ["N", 0.529, 0.0697, 0.6082], ["O", 0.0172, 0.1026, 0.8105], ["Al", 0.4694, 0.4235, 0.4931], ["Ca", 0.9986, 0.2794, 0.4633], ["N", 0.1854, 0.0748, 0.6172], ["Al", 0.3729, 0.8329, 0.9268], ["Al", 0.5581, 0.1115, 0.6637], ["Ca", 0.3146, 0.7235, 0.6674], ["Al", 0.1157, 0.3641, 0.5612], ["O", 0.3812, 0.3611, 0.9891], ["O", 0.0764, 0.0536, 0.7153], ["O", 0.5229, 0.496, 0.905], ["N", 0.0791, 0.6985, 0.9601], ["N", 0.6313, 0.2486, 0.8878], ["Al", 0.8568, 0.8936, 0.6009], ["Ca", 0.6606, 0.3333, 0.7004], ["Al", 0.7754, 0.6451, 0.5833], ["O", 0.4175, 0.4926, 0.4486], ["Ca", 0.5856, 0.0506, 0.9231], ["O", 0.8535, 0.6137, 0.6299], ["Ca", 0.3414, 0.1315, 0.5749], ["O", 0.1342, 0.5465, 0.7523], ["Ca", 0.0379, 0.6817, 0.6097], ["O", 0.2913, 0.7031, 0.9045], ["O", 0.6652, 0.9981, 0.8562], ["Al", 0.1953, 0.7323, 0.8583], ["N", 0.2326, 0.0807, 0.4998], ["O", 0.4776, 0.8821, 0.7994], ["N", 0.2151, 0.2442, 0.8466], ["O", 0.7203, 0.8756, 0.6278], ["O", 0.0231, 0.2839, 0.6554], ["N", 0.6151, 0.6231, 0.4343], ["O", 0.7111, 0.1812, 0.6497], ["O", 0.7995, 0.2957, 0.4491], ["O", 0.2228, 0.3109, 0.7056], ["Ca", 0.5328, 0.8615, 0.5918], ["Al", 0.163, 0.611, 0.9249], ["Ca", 0.116, 0.2786, 0.9199], ["O", 0.9859, 0.4853, 0.4559], ["O", 0.1131, 0.1425, 0.4176], ["O", 0.7317, 0.7515, 0.7031], ["O", 0.7995, 0.5135, 0.5548], ["Ca", 0.8612, 0.7712, 0.7539], ["N", 0.492, 0.0019, 0.4675], ["Al", 0.6459, 0.8523, 0.6731], ["O", 0.4663, 0.1348, 0.8275], ["O", 0.1653, 0.3509, 0.5123], ["Al", 0.6864, 0.1247, 0.5997], ["O", 0.8515, 0.2581, 0.7282], ["O", 0.3956, 0.5568, 0.6304], ["Al", 0.3672, 0.2683, 0.8217], ["O", 0.0203, 0.956, 0.4535], ["O", 0.4368, 0.5422, 0.5257], ["Al", 0.5482, 0.6049, 0.6375], ["O", 0.2194, 0.7982, 0.5983], ["O", 0.3643, 0.8647, 0.5299], ["O", 0.4872, 0.7722, 0.9582], ["Ca", 0.0002, 0.7591, 0.4849], ["Al", 0.0649, 0.636, 0.714], ["O", 0.103, 0.6048, 0.8746], ["N", 0.9918, 0.2634, 0.5746], ["O", 0.7403, 0.1716, 0.8075], ["N", 0.4124, 0.4711, 0.7472], ["O", 0.7801, 0.4964, 0.9522], ["Al", 0.5386, 0.4473, 0.7848], ["O", 0.958, 0.3457, 0.7984]]}, "definitions": "The barrier for holes is the channel's valence edge less the insulator's, and that for electrons is the insulator's conduction edge less the channel's. By our own rule, the glass's valence edge passes over one filled level for every 20 anions, which in oxides usually puts it 0.2 to 0.7 eV under the highest, and with nitrogen can put it further. Its conduction edge passes over up to as many empty levels that are spread over fewer than ten atoms.", "run_times": ["r²SCAN and HSE06 on the channel's crystal in our DFT code (8 atoms): 120 s on 16 vCPUs (Intel Xeon).", "melt, quench and vibrations of the glass with PET-MAD, 6 runs (124 atoms): 1,852 to 2,808 s each on 4 vCPUs (AMD EPYC).", "r²SCAN relaxation of the glass in our DFT code, 6 runs (124 atoms): 106 to 461 s each on 16 vCPUs (AMD EPYC, Intel Xeon).", "levels of the glass in our DFT code, once with HSE06 and twice with dielectric-dependent PBE0, 6 runs (124 atoms): 264 to 520 s each on 16 vCPUs (AMD EPYC).", "melt and quench of the insulator on the channel with PET-MAD, 10 runs (239 atoms): 692 to 1,251 s each on 16 vCPUs (AMD EPYC, Intel Xeon).", "r²SCAN relaxation of the stack in our DFT code, 10 runs (239 atoms): 143 to 732 s each on 16 vCPUs (AMD EPYC, Intel Xeon)."]}